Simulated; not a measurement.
{"formula": "RbNaAgSb", "space_group": "P2_1/m", "property": "electric field gradients and quadrupole couplings", "method": {"name": "r²SCAN+rVV10", "program": "dft", "known_error": "In our tests on 74 crystals, 83 quadrupole couplings of various elements lay typically 10% from the measured ones, and within 25% four times in five, though small ones can be far off."}, "notes": ["The gradients are for atoms at rest. Vzz is the tensor's principal value of largest size. A coupling is the size of eQVzz/h, for the isotope's tabulated quadrupole moment Q (Stone, IAEA, INDC(NDS)-0833, 2021).", "Spin–orbit coupling is left out, which can move the gradients at and beside Sb. In our tests it moved some heavy elements' by next to nothing, and Bi's in Bi₂Se₃ by over half.", "The remaining notes are on the crystal's structure and ground state.", "Without spin–orbit coupling, a narrow gap in r²SCAN+rVV10 of a compound of Sb, Te, Hg or Tl can be too wide as well as too narrow."], "caution": "Some of these results are doubtful; see the notes after them.", "values": {"sites": {"Rb": {"Vzz_1e21_V_per_m2": -2.83, "asymmetry": 0.2, "isotope": "87Rb", "quadrupole_coupling_size_MHz": 9.14, "highest_NQR_line_MHz": 4.6}, "Na": {"Vzz_1e21_V_per_m2": 0.51, "asymmetry": 0.22, "isotope": "23Na", "quadrupole_coupling_size_MHz": 1.29, "highest_NQR_line_MHz": 0.648}, "Ag": {"Vzz_1e21_V_per_m2": -18.9, "asymmetry": 0.37}, "Sb": {"Vzz_1e21_V_per_m2": 7.92, "asymmetry": 0.96, "Vzz_axis": "at 34° to its shortest bond (to Ag)", "isotope": "121Sb", "quadrupole_coupling_size_MHz": 104, "highest_NQR_line_MHz": 27.7}}}, "structure": {"cell": {"a": 5.871, "b": 5.812, "c": 7.546, "beta": 105.87}, "sites": [["Rb", "2e", 0.4198, 0.25, 0.8144], ["Na", "2e", 0.7923, 0.25, 0.5055], ["Ag", "2a", 0, 0, 0], ["Sb", "2e", 0.2121, 0.25, 0.3005]], "relaxed_in": "r²SCAN+rVV10", "starting_structure": "a calculated one from the Open Quantum Materials Database"}, "ground_state": {"method": "r²SCAN+rVV10", "program": "dft", "energy_above_hull_meV_per_atom": 7, "magnetic_order": "none"}, "notes_on_the_results": {"notes": ["By Löwdin's projections, Sb's p orbital along the axis of Vzz holds 1.41 electrons, and the two across it 1.56 each on average. These counts move charge from anions to cations, so they compare only between sites with like neighbours, and to about 0.03 electron. In our tests an imbalance of under 0.2 electron followed the gradient poorly.", "Where the asymmetry is near 1, Vzz's sign and axis say little."]}, "run_times": {"this_property": ["r²SCAN+rVV10 single point with electric field gradients (8 atoms, 160 k-points): 42 s on 4 vCPUs (Intel Xeon).", "r²SCAN+rVV10 single point (8 atoms, 160 k-points): 23 s on 4 vCPUs (Intel Xeon).", "Together these used 4.3 vCPU-minutes."]}}